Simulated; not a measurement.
{"formula": "Ag3AsO4", "space_group": "R3c", "property": "infrared spectrum", "method": {"name": "r²SCAN, from the harmonic vibrations at Γ and the Born charges", "program": "dft", "known_error": "In our tests of r²SCAN on 200 measured infrared and Raman lines of 41 crystals, half of the frequencies were within 1.6% and nine in ten within 7%, soft ones worst, but no intensity was compared with a measurement."}, "notes": ["By symmetry, the optical modes are 7A1 + 15E, seen in both Raman and infrared spectra; and 8A2, seen in neither.", "Only a few kinds of bond are examined in naming a mode's motion, so it may also stretch others.", "The lines are at their harmonic, transverse frequencies. Stability away from Γ wasn't calculated. Intensities are areas, averaged over directions and for a mole of the formula as it's written. A relative one has the largest as 100, and is null where symmetry forbids the line. Brackets give the direction of the field that is absorbed. Only the main shares of the kinetic energy are given.", "The remaining notes are on the crystal's structure and ground state.", "r²SCAN puts Cu's and Ag's filled d levels too high, so such a compound's gap is typically 0.8 to 1.5 eV too narrow, and can close."], "caution": "The crystal's structure or ground state is in some doubt; see the notes after the results.", "values": {"infrared_active_lines": 22, "strongest_line_cm-1": 745, "its_intensity_km_per_mol": 1175, "total_intensity_km_per_mol": 3229, "highest_polar_longitudinal_frequency_cm-1": 813, "lines": [{"frequency_cm-1": 27, "symmetry": "E (⊥ c)", "relative_intensity": 3, "raman_active": true, "kinetic_energy": "Ag 89%"}, {"frequency_cm-1": 30, "symmetry": "A1 (∥ c)", "relative_intensity": 0, "raman_active": true, "kinetic_energy": "Ag 93%"}, {"frequency_cm-1": 43, "symmetry": "E (⊥ c)", "relative_intensity": 0, "raman_active": true, "kinetic_energy": "Ag 79%"}, {"frequency_cm-1": 51, "symmetry": "A2", "relative_intensity": null, "raman_active": false, "kinetic_energy": "Ag 68%, As 19%"}, {"frequency_cm-1": 60, "symmetry": "E (⊥ c)", "relative_intensity": 0, "raman_active": true, "kinetic_energy": "Ag 97%"}, {"frequency_cm-1": 69, "symmetry": "A2", "relative_intensity": null, "raman_active": false, "kinetic_energy": "Ag 97%"}, {"frequency_cm-1": 76, "symmetry": "E (⊥ c)", "relative_intensity": 3, "raman_active": true, "kinetic_energy": "Ag 77%, O 16%"}, {"frequency_cm-1": 77, "symmetry": "A1 (∥ c)", "relative_intensity": 0, "raman_active": true, "kinetic_energy": "Ag 89%"}, {"frequency_cm-1": 78, "symmetry": "A2", "relative_intensity": null, "raman_active": false, "kinetic_energy": "Ag 99%"}, {"frequency_cm-1": 81, "symmetry": "E (⊥ c)", "relative_intensity": 0, "raman_active": true, "kinetic_energy": "Ag 81%"}, {"frequency_cm-1": 123, "symmetry": "E (⊥ c)", "relative_intensity": 9, "raman_active": true, "kinetic_energy": "O 49%, Ag 32%, As 19%", "motion": "stretches Ag–O"}, {"frequency_cm-1": 133, "symmetry": "A1 (∥ c)", "relative_intensity": 0, "raman_active": true, "kinetic_energy": "O 88%", "motion": "turns AsO₄ groups"}, {"frequency_cm-1": 173, "symmetry": "E (⊥ c)", "relative_intensity": 4, "raman_active": true, "kinetic_energy": "O 40%, As 35%, Ag 25%", "motion": "shifts AsO₄ groups"}, {"frequency_cm-1": 183, "symmetry": "A1 (∥ c)", "relative_intensity": 5, "raman_active": true, "kinetic_energy": "As 46%, Ag 35%, O 19%", "motion": "shifts AsO₄ groups"}, {"frequency_cm-1": 196, "symmetry": "A2", "relative_intensity": null, "raman_active": false, "kinetic_energy": "O 37%, As 36%, Ag 27%"}, {"frequency_cm-1": 216, "symmetry": "E (⊥ c)", "relative_intensity": 4, "raman_active": true, "kinetic_energy": "O 47%, Ag 32%, As 20%", "motion": "stretches Ag–O"}, {"frequency_cm-1": 224, "symmetry": "A2", "relative_intensity": null, "raman_active": false, "kinetic_energy": "O 79%, As 16%", "motion": "turns AsO₄ groups"}, {"frequency_cm-1": 262, "symmetry": "E (⊥ c)", "relative_intensity": 0, "raman_active": true, "kinetic_energy": "O 87%", "motion": "turns AsO₄ groups"}, {"frequency_cm-1": 325, "symmetry": "E (⊥ c)", "relative_intensity": 1, "raman_active": true, "kinetic_energy": "O 96%", "motion": "bends AsO₄ groups"}, {"frequency_cm-1": 359, "symmetry": "E (⊥ c)", "relative_intensity": 37, "raman_active": true, "kinetic_energy": "O 82%, As 16%", "motion": "bends AsO₄ groups"}, {"frequency_cm-1": 376, "symmetry": "E (⊥ c)", "relative_intensity": 11, "raman_active": true, "kinetic_energy": "O 83%, As 15%", "motion": "bends AsO₄ groups"}, {"frequency_cm-1": 399, "symmetry": "E (⊥ c)", "relative_intensity": 8, "raman_active": true, "kinetic_energy": "O 94%", "motion": "bends AsO₄ groups"}, {"frequency_cm-1": 424, "symmetry": "A1 (∥ c)", "relative_intensity": 36, "raman_active": true, "kinetic_energy": "O 84%", "motion": "bends AsO₄ groups"}, {"frequency_cm-1": 434, "symmetry": "A2", "relative_intensity": null, "raman_active": false, "kinetic_energy": "O 89%", "motion": "bends AsO₄ groups"}, {"frequency_cm-1": 745, "symmetry": "E (⊥ c)", "relative_intensity": 100, "raman_active": true, "kinetic_energy": "O 81%, As 19%", "motion": "stretches As–O antisymmetrically"}, {"frequency_cm-1": 753, "symmetry": "A1 (∥ c)", "relative_intensity": 22, "raman_active": true, "kinetic_energy": "O 91%", "motion": "stretches As–O"}, {"frequency_cm-1": 757, "symmetry": "A2", "relative_intensity": null, "raman_active": false, "kinetic_energy": "O 97%", "motion": "stretches As–O"}, {"frequency_cm-1": 762, "symmetry": "E (⊥ c)", "relative_intensity": 0, "raman_active": true, "kinetic_energy": "O 79%, As 21%", "motion": "stretches As–O antisymmetrically"}, {"frequency_cm-1": 785, "symmetry": "A1 (∥ c)", "relative_intensity": 27, "raman_active": true, "kinetic_energy": "O 88%", "motion": "stretches As–O"}, {"frequency_cm-1": 799, "symmetry": "A2", "relative_intensity": null, "raman_active": false, "kinetic_energy": "O 81%, As 19%", "motion": "stretches As–O antisymmetrically"}]}, "structure": {"cell": {"a": 8.695, "c": 10.609}, "sites": [["Ag", "18b", 0.0305, 0.2667, 0], ["As", "6a", 0, 0, 0.237], ["O", "6a", 0, 0, 0.396], ["O", "18b", 0.2123, 0.0951, 0.1814]], "relaxed_in": "r²SCAN", "starting_structure": "a calculated one from the Alexandria database"}, "ground_state": {"method": "r²SCAN", "program": "dft", "energy_above_hull_meV_per_atom": 7, "magnetic_order": "none"}, "notes_on_the_results": {"notes": ["The Born charges, as means over directions and each element's atoms, are 1.32 for Ag, 3.40 for As and −1.84 for O. A line's dipole needn't follow from the mean Born charges, since their principal values run from 0.86 to 1.67 for Ag and from −2.51 to −1.42 for O.", "The remaining notes are on the crystal's structure and ground state.", "The crystal lies 7 meV per atom above another structure of this formula, one built by analogy with a form of Ag₃VO₄, in space group C2/c."]}, "run_times": {"this_property": ["r²SCAN DFPT Γ-point phonons, permittivity and Born charges with their ground state (16 atoms, 196 k-points, 500-point k-mesh for the density and further k-points of its own for the field's response): 8.8 min on 16 vCPUs (Intel Xeon).", "r²SCAN DFPT Γ-point phonons with their ground state (16 atoms, 686 k-points): 4.4 min on 16 vCPUs (Intel Xeon).", "Together these used 3.5 vCPU-hours."]}}